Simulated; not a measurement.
{"formula": "BiMo6Se8", "space_group": "R-3", "property": "orbital make-up of the electronic states", "method": {"name": "r²SCAN, with Löwdin's projections of the states", "program": "our DFT code", "known_error": "In our tests on 61 crystals, our DFT code and VASP agreed within 0.05 eV on a centre and 1 point on a share nine times in ten, but another choice of orbitals often changes a share by 10 to 60% of itself, and typically moves a centre by 0.1 eV, or by 0.3 for an early metal's d and 0.7 for a metal's p."}, "notes": ["Our DFT code projects the states on free atoms' orbitals, made orthogonal by Löwdin's method, and our own script averages over energy, so counts and shares are approximate.", "A shell's centre is the mean energy of the middle 80% of its filled states, over all its element's atoms, and its marks are the means around their 10% and 90% points. Its count includes its share of the bonds, so a formally empty shell has one too.", "Energies are from the Fermi level, and states are counted down to −17 eV. A shell may have gaps between its marks, so its centre is a mean and needn't be a level. Weight in a distant band can pull a mark far out, and the centre too.", "Densities of states are of both spins, and are converged to about 5%, except beside narrow peaks and in dips. Those at the Fermi level are averaged over about 0.1 eV, so beside a steep edge they take in its tail.", "The rest of the states lies in shells that aren't named, such as most elements' outer s, or in no orbital, as between the atoms. Most metals' empty p shells aren't projected on, so their neighbours' counts and shares take in part of that weight.", "These states are calculated without spin–orbit coupling, which would split Bi 6p and Se 4p."], "values": {"filled_shells": {"Bi 6s": {"electrons_per_atom": 2.0, "centre_eV": -11.27, "lower_mark_eV": -14.2, "upper_mark_eV": -6.3}, "Bi 6p": {"electrons_per_atom": 2.3, "centre_eV": null, "lower_mark_eV": null, "upper_mark_eV": -0.7}, "Mo 4d": {"electrons_per_atom": 5.2, "centre_eV": -2.43, "lower_mark_eV": -6.0, "upper_mark_eV": -0.6}, "Se 4p": {"electrons_per_atom": 4.4, "centre_eV": -3.47, "lower_mark_eV": -5.5, "upper_mark_eV": -1.3}}, "states_at_the_fermi_level_per_eV_per_atom": 0.47, "mean_states_per_eV_per_atom_in_ranges_from_the_fermi_level": {"−1.5 to 0 eV": 0.72, "−0.3 to 0 eV": 0.58, "0 to 0.3 eV": 0.22, "0 to 1.5 eV": 0.26}, "shares_at_the_fermi_level_percent": {"Mo 4d": 64, "Se 4p": 27, "Bi 6p": 5, "the rest": 4}, "states_at_the_fermi_level_per_eV_per_atom_of_its_element": {"Bi 6s": 0.006, "Bi 6p": 0.33, "Mo 4d": 0.75, "Se 4p": 0.24}}, "structure": {"cell": {"a": 9.622, "c": 11.868}, "sites": [["Bi", "3a", 0, 0, 0], ["Mo", "18f", 0.0144, 0.167, 0.4065], ["Se", "6c", 0, 0, 0.2396], ["Se", "18f", 0.0017, 0.3732, 0.2519]], "relaxed_in": "r²SCAN", "starting_structure": "a calculated one from the Alexandria database"}, "ground_state": {"method": "r²SCAN", "program": "our DFT code", "energy_above_hull_meV_per_atom": 50, "magnetic_order": "none"}, "notes_on_the_results": {"notes": ["Part of Bi 6p lies far down, among the s bands, which pull its lower mark down to −10.1 eV, and can pull its centre too, which comes out at −4.03 eV, so neither is given as a value.", "Within 1.5 eV of the Fermi level the density of states, per eV and atom and averaged over about 0.1 eV, is highest (1.06) at −1.00 eV. Within 1.5 eV of the Fermi level it is lowest (0.012) at +0.30 eV."]}, "run_times": {"this_property": ["Our DFT code, r²SCAN single point with density of states (15 atoms, 5×5×5 k-mesh, 10×10×10 k-mesh for the density of states): 78 s on 16 vCPUs (Intel Xeon)."]}}